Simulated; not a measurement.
{"formula": "CaLa2Mg3", "space_group": "P4/mmm", "property": "orbital make-up of the electronic states", "method": {"name": "r²SCAN, with Löwdin's projections of the states", "program": "our DFT code", "known_error": "In our tests on 61 crystals, our DFT code and VASP agreed within 0.05 eV on a centre and 1 point on a share nine times in ten, but another choice of orbitals often changes a share by 10 to 60% of itself, and typically moves a centre by 0.1 eV, or by 0.3 for an early metal's d and 0.7 for a metal's p."}, "notes": ["Our DFT code projects the states on free atoms' orbitals, made orthogonal by Löwdin's method, and our own script averages over energy, so counts and shares are approximate.", "A shell's centre is the mean energy of the middle 80% of its filled states, over all its element's atoms, and its marks are the means around their 10% and 90% points. Its count includes its share of the bonds, so a formally empty shell has one too.", "Energies are from the Fermi level, and states are counted down to −12 eV, or −17 for La 5d. A shell may have gaps between its marks, so its centre is a mean and needn't be a level. Weight in a distant band can pull a mark far out, and the centre too.", "Densities of states are of both spins, and are converged to about 5%, except beside narrow peaks and in dips. Those at the Fermi level are averaged over about 0.1 eV, so beside a steep edge they take in its tail.", "The rest of the states lies in shells that aren't named, such as most elements' outer s, or in no orbital, as between the atoms. Most metals' empty p shells aren't projected on, so their neighbours' counts and shares take in part of that weight.", "The empty d shell of Ca is projected on for the shares, and not for the counts.", "The d shells of Ca and La are wide enough to take in part of the neighbours' states, so their weight in the filled states and at the Fermi level can be too high.", "The f shell of La is empty in the free atom, so its count is mixed in from other states, and its weight in the filled states and at the Fermi level depends much on the projection."], "structure": {"cell": {"a": 3.988, "c": 11.915}, "sites": [["Ca", "1a", 0, 0, 0], ["La", "2g", 0, 0, 0.3376], ["Mg", "1d", 0.5, 0.5, 0.5], ["Mg", "2h", 0.5, 0.5, 0.1674]], "relaxed_in": "r²SCAN", "starting_structure": "a calculated one from the Alexandria database"}, "values": {"filled_shells": {"La 5d": {"electrons_per_atom": 2.8, "centre_eV": -1.12, "lower_mark_eV": -2.7, "upper_mark_eV": -0.2}, "La 4f": {"electrons_per_atom": 0.1, "centre_eV": -0.62, "lower_mark_eV": -1.7, "upper_mark_eV": -0.1}}, "states_at_the_fermi_level_per_eV_per_atom": 0.76, "mean_states_per_eV_per_atom_in_ranges_from_the_fermi_level": {"−1.5 to 0 eV": 0.82, "−0.3 to 0 eV": 0.74, "0 to 0.3 eV": 1.04, "0 to 1.5 eV": 0.96}, "shares_at_the_fermi_level_percent": {"La 5d": 49, "Ca 3d": 14, "La 4f": 5, "the rest": 32}, "states_at_the_fermi_level_per_eV_per_atom_of_its_element": {"Ca 3d": 0.62, "La 5d": 1.13, "La 4f": 0.11}}, "ground_state": {"method": "r²SCAN", "program": "our DFT code", "energy_above_hull_meV_per_atom": 14, "magnetic_order": "none"}, "notes_on_the_results": {"notes": ["Within 1.5 eV of the Fermi level the density of states, per eV and atom and averaged over about 0.1 eV, is highest (1.82) at the upper end of that range. Within 1.5 eV of the Fermi level it is lowest (0.31) at the lower end of that range."]}, "run_times": {"this_property": ["Our DFT code, r²SCAN single point with density of states, 2 runs (6 atoms, 243 k-points, 1,734-point k-mesh for the density of states): 31 to 34 s each on 4 vCPUs (AMD EPYC).", "Of these, the runs added for the analysis of the shells (methods run: r²SCAN) used 2.1 vCPU-minutes.", "Of these, the runs added for the analysis of the Fermi level (methods run: r²SCAN) used 2.3 vCPU-minutes.", "A calculation may also rest on runs that weren't added for it."]}}